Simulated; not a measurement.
{"formula": "Al2Te4O11", "space_group": "P2_1/c", "property": "relaxed structure and formation energy", "method": {"name": "r²SCAN", "program": "our DFT code", "known_error": "On oxides and halides in our tests, it missed measured formation enthalpies by 0.07 eV per atom and volumes by 1% on average. Its competing phases and elements may have used any of our builds. Put on one zero, their energies agreed within 0.13 meV per atom in nine of ten, but about one magnetic run in fifty ended in another state."}, "notes": ["A learned potential took the relaxation's first steps, and DFT finished it. No distortion of lower symmetry was looked for, except any that an order of spins or orbitals brings, so the crystal may be unstable against one.", "The values with spin–orbit coupling rest on a further run, with no atom moved. All the others leave it out. In our tests on six compounds, our DFT code and VASP differed by 0.01 eV per atom on average in the coupling's effect on the formation energy.", "The hull is built from a list of measured and predicted phases of these elements, in the same method. Most of those were relaxed by a learned potential and then loosely by DFT, which in a few left the potential's cell as it was.", "A label such as Te1 counts that element's sites, in the structure's order.", "The formation energy is relative to fcc Al, trigonal Te and O₂ molecules.", "The relaxed crystal is itself among the listed phases, one from the Materials Project.", "The gap in r²SCAN is typically 20 to 30% too narrow, by our tests."], "caution": "Some of these results are doubtful; see the notes after them.", "structure": {"cell": {"a": 6.89, "b": 7.521, "c": 9.578, "beta": 100.2}, "sites": [["Al", "4e", 0.182, 0.0026, 0.6136], ["Te", "4e", 0.176, 0.6436, 0.4143], ["Te", "4e", 0.3525, 0.1386, 0.3212], ["O", "2a", 0, 0, 0], ["O", "4e", 0.0347, 0.6298, 0.2309], ["O", "4e", 0.0585, 0.6353, 0.9508], ["O", "4e", 0.2894, 0.1222, 0.7816], ["O", "4e", 0.3302, 0.1462, 0.5126], ["O", "4e", 0.3724, 0.6799, 0.1499]], "relaxed_in": "r²SCAN", "before_relaxation": {"source": "a calculated one from the Materials Project", "space_group": "P2_1/c", "cell": {"a": 6.858, "b": 7.508, "c": 9.548, "beta": 100.32}, "sites": [["Al", "4e", 0.1815, 0.0019, 0.614], ["Te", "4e", 0.1774, 0.6436, 0.4149], ["Te", "4e", 0.3514, 0.1393, 0.3212], ["O", "2a", 0, 0, 0], ["O", "4e", 0.0336, 0.6308, 0.2309], ["O", "4e", 0.0583, 0.6353, 0.9506], ["O", "4e", 0.2893, 0.1205, 0.7832], ["O", "4e", 0.3314, 0.1458, 0.5137], ["O", "4e", 0.3722, 0.6811, 0.1501]]}}, "values": {"formation_energy_eV_per_atom": -1.728, "energy_above_hull_meV_per_atom": 0, "cohesive_energy_eV_per_atom": 4.52, "band_gap_eV": 3.22, "gap_is_direct": false, "least_direct_gap_eV": 3.28, "density_g_per_cm3": 5.03, "volume_Å3_per_atom": 14.37, "magnetic_order": "none", "formation_energy_with_spin_orbit_eV_per_atom": -1.715, "band_gap_with_spin_orbit_eV": 3.16, "least_direct_gap_with_spin_orbit_eV": 3.24, "dimensions_of_bonding": 3, "is_polar": false, "nearest_neighbours_Å": {"Te–O": 1.85, "Al–O": 1.87}, "neighbours": {"Al": "6 O at 1.87 to 1.94 Å [AlO₆ octahedron, angles 78 to 102°]", "Te1 and Te2": "3 O at 1.85 to 1.91 Å [TeO₃ trigonal pyramid]", "O1": "2 Te at 1.91 Å (180° apart)", "O2, O4, O5 and O6": "1 Te at 1.85 to 1.89 Å and 1 Al at 1.87 to 1.92 Å (Te–O–Al 110 to 133°)", "O3": "1 Te at 1.91 Å and 2 Al at 1.94 Å"}, "shortest_distances_of_other_pairs_Å": {"Al–Al": 3.02}, "lowest_mixture_of_other_formulas": [{"formula": "Al2TeO6", "space_group": "P4_2/mnm", "share_of_atoms": 0.529, "formation_energy_eV_per_atom": -2.38, "structure_is_by_analogy": true}, {"formula": "TeO2", "space_group": "P4_32_12", "share_of_atoms": 0.441, "formation_energy_eV_per_atom": -1.056, "structure_is_from": "the Materials Project"}, {"formula": "Te", "share_of_atoms": 0.029}], "energy_above_that_mixture_meV_per_atom": -2}, "notes_on_the_results": {"notes": ["Through its 6 O, Al shares an edge with 1 Al, and corners with 6 Te. Through its 3 O, Te1 shares corners with 3 Al and 1 Te (Te–O–Te 180°). Through its 3 O, Te2 shares corners with 3 Al.", "Learned potentials relaxed some other structures of this formula and put them higher, and DFT didn't calculate them, so one may still be lower. The nearest is in space group P1, and is estimated to lie about 20 meV per atom higher.", "No moments survive from a start with parallel spins.", "The band gap is indirect, from the zone-boundary point k = (0.5, 0, 0) to a point near k = (0.24, 0.43, 0.4). The least direct gap lies at a point near k = (0.5, 0.37, 0). Here k is in the reciprocal axes of the conventional cell."]}, "run_times": {"relaxation_and_ground_state": ["The learned potential PET-MAD, first guess at the structure, which DFT may not use (34 atoms): 29 s on 4 vCPUs (Intel Xeon).", "Our DFT code, r²SCAN single point, 3 runs (34 atoms): from 22 s (24 k-points, spin-polarised) to 1.8 min (90 k-points) on 4 vCPUs, summing to 2.7 min.", "Our DFT code, r²SCAN relaxation (34 atoms, 24 k-points, 8 steps): 43 s on 4 vCPUs (AMD EPYC).", "Our DFT code, r²SCAN single point with band energies, 2 runs (34 atoms, 24 k-points): 51 s (bands at 34 k-points) and 70 s (bands at 71 k-points) on 4 vCPUs (Intel Xeon).", "Our DFT code, r²SCAN single point with band energies (34 atoms, 24 k-points, bands at 65 k-points): 21 s on 16 vCPUs (Intel Xeon).", "Our DFT code, r²SCAN+SOC single point with band energies (34 atoms, 12 k-points, bands at 13 k-points): 3 s on one H100 GPU.", "Together these used 29 vCPU-minutes and 3 s of an H100."]}}